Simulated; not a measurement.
{"formula": "CaGeP", "space_group": "P4/nmm", "property": "optical response and colour of a metal", "method": {"name": "r²SCAN", "program": "dft", "known_error": "In our tests on 21 metals, its reflectance near 633 nm missed the measured one by 4 percentage points in the median, but by 19 to 28 in copper, TiN and AuAl₂, and in an earlier test by 38 in VN."}, "notes": ["The spectrum is that of independent particles, without local fields or spin–orbit coupling. The free electrons' damping isn't calculated, but taken as 0.1 eV. The transitions between bands are smeared by 0.1 eV, and their lifetimes, which would smooth peaks and dips, are left out.", "A reflectance is a flat surface's at normal incidence, and the colour is that of its mirror reflection in daylight. They and ε are means over polarisations. The film is free-standing and has that mean ε, and the sunlight is AM1.5G. The sphere is far smaller than the wavelength, and a value for a range is a mean over photon energy.", "The lowest plasmon is taken as the first energy at which ε₁ rises through zero with an ε₂ under 2, or under 5 if that zero is sharp. The strongest peak of energy loss can lie far higher."], "values": {"unscreened_plasma_energy_of_free_electrons_eV": 4.41, "least_unscreened_plasma_energy_over_polarisations_eV": 2.42, "polarisation_of_plasmon_and_onset": "across c", "lowest_plasmon_eV": 1.4, "interband_onset_eV": null, "width_of_clear_window_above_plasmon_eV": 0.0, "reflectance_percent": {"450 nm": 40, "550 nm": 42, "633 nm": 36, "650 nm": 35}, "permittivity_at_633_nm": {"ε1": 9.3, "ε2": 8.1}, "interband_ε2": {"0.5 eV": 0.91, "0.75 eV": 1.1, "1 eV": 1.9, "1.25 eV": 1.9, "1.5 eV": 3.6, "2 eV": 8.5, "3 eV": 7.8, "5 eV": 11}, "colour_CIELAB": {"L*": 70, "a*": -7, "b*": 2, "C*": 7}, "sunlight_absorbed_by_an_opaque_piece_percent": 54, "daylight_through_a_10_nm_film_percent": 35, "width_of_hyperbolic_range_eV": 0.71, "absorption_of_a_small_sphere_in_water_um2_per_um3": {"400 to 700 nm": 19, "700 to 1350 nm": 12}, "mean_interband_ε2_from_800_to_2500_nm": 1.8}, "structure": {"origin_choice": 2, "cell": {"a": 4.071, "c": 8.26}, "sites": [["Ca", "2c", 0.25, 0.25, 0.1756], ["Ge", "2c", 0.25, 0.25, 0.5481], ["P", "2c", 0.25, 0.25, 0.8209]], "relaxed_in": "r²SCAN", "starting_structure": "a calculated one from the Alexandria database"}, "ground_state": {"method": "r²SCAN", "program": "dft", "energy_above_hull_meV_per_atom": 73, "magnetic_order": "none"}, "notes_on_the_results": {"notes": ["The free electrons' plasma energy is 4.41 eV (5.1 across c and 2.4 along c). The plasmon is given for light polarised across c, where the crystal conducts best. With the transitions between bands, the lowest plasmon lies at 1.40 eV, where that polarisation's ε₁ rises through zero and ε₂, with the free electrons' part, is 2.4. With such a loss a zero counts only if its width is under a fifth of its energy, and this one's width is 0.15 eV, which depends on the assumed damping. By axis, the lowest plasmons are: 1.40 eV across c and 0.58 eV along c.", "Up to 8 eV, the mean ε₂ of the transitions between bands has local peaks of 14 at 2.4 eV and 12 at 5.1 eV. For light polarised across c, the ε₂ of the transitions between bands is already over 1 at 0.3 eV, the lowest energy that is looked at, so no onset is given. But it falls under 1 higher up. Counting only energies below 5 eV, it stays there longest from 0.54 eV, and that stretch ends at 1.34 eV. It is over 1 at the plasmon, so no clear window, in which it would stay under 1, opens there.", "At 633 nm, depending on the polarisation, it reflects 34% across c and 41% along c, a contrast of 7 points.", "Between 0.5 and 5 eV, a small sphere of it in water absorbs with its most prominent peak at 1.29 eV, where its cross-section for each volume is 49 μm² per μm³ and ε is −3.5 + 1.9i for the polarisation that absorbs most. The sphere's plasmon needs ε₁ near −3.5 and a small ε₂.", "From 0.62 eV to 1.33 eV the crystal is hyperbolic: ε₁ is negative for one polarisation and positive for another, and in both larger in size than ε₂. The loss matters least at 1.26 eV, where ε is −4.5 + 1.9i across c and 12 + 5.1i along c. Its lower end is set by the positive ε₁, and just beyond it ε is 2.2 + 2.9i along c. Its upper end is set by the negative ε₁, and just beyond it ε is −1.8 + 2.1i across c."]}, "run_times": {"this_property": ["r²SCAN single point with independent-particle optics (6 atoms, 432 k-points, 79 bands, k·p interpolation between the k-points): 50 s on 4 vCPUs (AMD EPYC)."]}}